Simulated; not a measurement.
{"formula": "TcO3F", "space_group": "P2_1/c", "property": "Seebeck coefficient against doping and temperature", "of": {"carriers": "electrons"}, "method": {"name": "Boltzmann equation at a constant relaxation time, on HSE06's bands with spin–orbit coupling, as our own script fitted them to its levels and r²SCAN's", "program": "The DFT code and BoltzTraP2 26.3.1", "known_error": "In our only tests with gaps over 1 eV in r²SCAN, on three oxides and TiCoSb, whose gaps reach 2.2 eV, it fell short of all 14 measured coefficients, typically by a third. Our checks add no k-points between the lines that a note describes, so a value can occasionally be off by several times what they show, above all where many bands cross near an edge, as in a supercell."}, "notes": ["Each mass is that of one parabolic band with as many electrons and the same conductivity or Seebeck coefficient.", "The values without an axis are for grains of all orientations side by side. In so low a symmetry the axes are the conductivity's principal ones, which are found anew at each doping and temperature.", "While one sign of carrier conducts, the coefficient depends on how the relaxation time changes with energy, and not on its length. The second set of values has scattering in proportion to the density of states, which in doped crystals missed measurements by more, nearly always falling short, and sometimes had the wrong sign.", "Doping only moves the Fermi level in the static crystal's bands, which is crude at 10²¹ per cm³. Phonon drag and polarons are left out, and whether the crystal can be so doped or so heated isn't calculated.", "The remaining notes are on the crystal's structure and ground state.", "The gap in r²SCAN+rVV10 is typically 20 to 30% too narrow, by our tests."], "caution": "Some of these results are doubtful; see the notes after them.", "structure": {"cell": {"a": 5.683, "b": 4.994, "c": 9.182, "beta": 93.9}, "sites": [["Tc", "4e", 0.1785, 0.0761, 0.3603], ["O", "4e", 0.0408, 0.215, 0.2049], ["O", "4e", 0.2923, 0.1607, 0.9512], ["O", "4e", 0.4092, 0.5928, 0.8053], ["F", "4e", 0.1579, 0.6388, 0.0455]], "relaxed_in": "r²SCAN+rVV10", "starting_structure": "a measured one from the Crystallography Open Database"}, "values": {"net_doping_per_cm3": [1e+18, 1e+19, 1e+20, 1e+21], "seebeck_coefficient_microvolt_per_K": {"300 K": [-706, -507, -311, -134], "600 K": [-784, -586, -388, -194], "900 K": [-816, -618, -419, -221]}, "seebeck_coefficient_with_scattering_by_density_of_states_microvolt_per_K": {"300 K": [-655, -457, -261, -88], "600 K": [-746, -547, -350, -162], "900 K": [-790, -591, -393, -198]}, "seebeck_coefficient_by_axis_microvolt_per_K": {"best conducting": {"300 K": [-693, -495, -299, null], "600 K": [null, null, null, -222], "900 K": [-837, -638, -440, -240]}, "second": {"300 K": [-741, -542, -346, -163], "600 K": [null, null, null, -177], "900 K": [-798, -600, -401, -203]}, "third": {"300 K": [-682, -484, -287, -101], "600 K": [-753, -555, -357, -163], "900 K": [-798, -600, -401, -206]}}, "conductivity_over_relaxation_time_1e18_per_ohm_m_s": {"300 K": [0.0063, 0.063, 0.62, 5.2], "600 K": [0.0046, 0.045, 0.45, 4.1], "900 K": [0.0036, 0.036, 0.35, 3.3]}, "conductivity_over_relaxation_time_by_axis_1e18_per_ohm_m_s": {"best conducting": {"300 K": [0.009, 0.09, 0.87, null], "600 K": [0.0057, 0.057, 0.57, 5.5], "900 K": [0.0049, 0.049, 0.49, 4.8]}, "second": {"300 K": [0.0059, 0.059, 0.59, 5.9], "600 K": [0.0056, 0.056, 0.56, 5.0], "900 K": [0.0041, 0.041, 0.41, 3.7]}, "third": {"300 K": [0.0041, 0.041, 0.4, 2.9], "600 K": [0.0023, 0.023, 0.23, 1.9], "900 K": [0.0016, 0.016, 0.16, 1.4]}}, "fermi_level_above_the_conduction_band_bottom_eV": {"300 K": [-0.16, -0.1, -0.03, 0.04], "600 K": [-0.37, -0.25, -0.13, 0.0], "900 K": [-0.6, -0.42, -0.24, -0.05]}, "conductivity_mass_in_electron_masses": {"300 K": [4.4, 4.4, 4.5, 5.4], "600 K": [6.2, 6.2, 6.3, 6.8], "900 K": [7.9, 7.9, 8.0, 8.5]}, "seebeck_mass_in_electron_masses": {"300 K": [5.2, 5.2, 5.2, 5.2], "600 K": [4.8, 4.8, 4.7, 4.6], "900 K": [4.1, 4.0, 4.0, 3.8]}, "highest_power_factor_over_relaxation_time_1e10_W_per_m_K2_s": {"300 K": 9.6, "600 K": 16, "900 K": 16}, "doping_at_that_power_factor_per_cm3": {"300 K": 7e+20, "600 K": 1e+21, "900 K": 1e+21}, "seebeck_coefficient_at_that_power_factor_microvolt_per_K": {"300 K": -160, "600 K": -194, "900 K": -221}, "gap_of_these_bands_eV": 3.87}, "ground_state": {"method": "r²SCAN+rVV10", "program": "dft", "energy_above_hull_meV_per_atom": 0, "magnetic_order": "none"}, "notes_on_the_results": {"notes": ["The bands are r²SCAN's, corrected by a fit to HSE06's own levels at 38 k-points. Near the edges the fit misses a point that is left out of it by about 7 meV, on average.", "The bands have a gap of 3.87 eV, against a gap of 2.87 eV in r²SCAN with spin–orbit coupling.", "Within 0.3 eV of their bottom, the conduction bands have minima at a point near k = (0.42, 0, 0.35) (2 valleys), at the zone-boundary point k = (0, 0, 0.5) (one valley, 0.16 eV higher) and at the zone-boundary point k = (0.5, 0.5, 0) (one valley, 0.25 eV higher). Here k is in the reciprocal axes of the conventional cell. Valleys with a barrier of under 15 meV between them count as one. Where two bands cross, the interpolation can make the crossing look like a valley.", "The sums count the calculated bands' states within 1.2 eV of the band edges, with BoltzTraP2's limit on the Fermi function's argument (fd._FD_XMAX) set to 60. For the second set, our script finds the mean squared velocity at each energy in bins of 0.005 meV, on up to eight randomly shifted k-meshes.", "BoltzTraP2 interpolated the bands from 557 k-points that symmetry leaves distinct, and misses further points near the edges by about 1 meV. The crystal's lattice planes lie up to 9.2 Å apart, so each k-point near a band edge was put on a line of 12 across the zone, at right angles to those planes. As a check, the sums were repeated with lines of half as many, and with a Fourier series that is smoother from one line to the next, each time with other random shifts. That changes the given tables of Seebeck coefficients and conductivities by 5% or less, with a coefficient's size taken as at least 86 μV/K and at most 500. Any that it changes by over 5%, or doesn't give, is null, as is an axis's coefficient wherever its conductivity is. So is any mass or power factor that rests on one, or itself changes by over 10%, or whose best doping isn't settled.", "The highest power factor is sought among the dopings of 10¹⁷ to 10²¹ per cm³ that give the coefficient the carriers' own sign, and leave the Fermi level within 0.5 eV of the gap. At 600 and 900 K it is still rising at one of those limits."]}, "run_times": {"this_property": ["r²SCAN single point (20 atoms, 36 k-points): 8 s on 4 vCPUs (AMD EPYC).", "r²SCAN single point (20 atoms, 150 k-points): 10 s on 16 vCPUs (AMD EPYC).", "r²SCAN single point with band energies, 2 runs (20 atoms, 36 k-points): 6 s (bands at 40 k-points) and 8 s (bands at 92 k-points) on 16 vCPUs (AMD EPYC).", "r²SCAN single point with band energies (20 atoms, 36 k-points, bands at 25 k-points): 17 s on 4 vCPUs (AMD EPYC).", "r²SCAN+SOC single point with band energies, 6 runs (20 atoms, 36 k-points): from 13 s (bands at 5 k-points) to 41 s (bands at 73 k-points) on 16 vCPUs (AMD EPYC), summing to 2.4 min.", "Gaussian-process model of a hybrid's correction to the bands, 3 runs: 2 to 4 s each on 4 vCPUs (AMD EPYC), summing to 9 s.", "HSE06+SOC single point with band energies, 3 runs (20 atoms, 18 k-points, light settings): from 2.8 min (bands at 9 k-points) to 2.8 min (bands at 12 k-points) on 16 vCPUs (AMD EPYC), summing to 8.5 min.", "r²SCAN+SOC single point with band energies, 5 runs (20 atoms, 36 k-points, bands at 84 k-points): 39 s to 2.4 min each on 16 vCPUs (Intel Xeon), summing to 6.0 min.", "BoltzTraP2, band interpolation and Boltzmann transport, 3 runs (20 atoms, 23 bands): from 20 s (557 irreducible k-points) to 26 s (308 irreducible k-points) on 4 vCPUs (AMD EPYC), summing to 69 s.", "BoltzTraP2, band interpolation and search for valleys (20 atoms, 23 bands, 143 irreducible k-points): 3 s on 4 vCPUs (AMD EPYC).", "Together these used 4.7 vCPU-hours."]}}